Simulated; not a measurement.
{"formula": "AgBO2", "space_group": "Cc", "property": "refractive index and optical absorption", "method": {"name": "r²SCAN by independent particles, moved to HSE06's gap, without excitons, local fields, phonons or spin–orbit coupling", "program": "dft", "known_error": "In our tests on 54 crystals with direct gaps over 1.2 eV, it missed the refractive index measured below the gap by 3% on average, while Abbe numbers were about a quarter too high, and absorption near the edge was often only half the measured."}, "notes": ["The onsets share the error of HSE06's gap. In our tests on 80 compounds of Cu or Ag, HSE06 missed the measured gap by 0.35 eV on average, and was usually too narrow.", "The remaining notes are on the crystal's structure and ground state.", "r²SCAN puts Cu's and Ag's filled d levels too high, so such a compound's gap is typically 0.8 to 1.5 eV too narrow, and can close."], "caution": "The crystal's structure or ground state is in some doubt; see the notes after the results.", "structure": {"cell": {"a": 4.271, "b": 12.303, "c": 4.412, "beta": 99.61}, "sites": [["Ag", "4a", 0, 0.2404, 0], ["B", "4a", 0.1449, 0.0494, 0.6109], ["O", "4a", 0.0839, 0.0366, 0.293], ["O", "4a", 0.2608, 0.1448, 0.7309]], "relaxed_in": "r²SCAN", "starting_structure": "a calculated one from the Open Quantum Materials Database"}, "values": {"refractive_index_at_long_wavelengths": 1.79, "electronic_permittivity": 3.2, "refractive_index_at_589_nm": 1.83, "refractive_index_at_589_nm_by_polarisation": {"at 22° from a": 1.78, "along b": 1.8, "at 31° from c": 1.89}, "birefringence_at_long_wavelengths": 0.096, "birefringence_at_589_nm": 0.106, "abbe_number": 28, "onset_of_direct_absorption_at_1_per_μm_eV": 4.52, "onset_above_band_gap_eV": 1.75, "onset_of_direct_absorption_at_10_per_μm_eV": 5.37, "direct_absorption_at_589_nm_per_μm": 0, "efficiency_of_an_ideal_solar_cell_0.5_μm_thick_by_direct_absorption_percent": 1.8}, "ground_state": {"method": "r²SCAN", "program": "dft", "energy_above_hull_meV_per_atom": 63, "magnetic_order": "none"}, "notes_on_the_results": {"notes": ["Every transition is moved up by 1.09 eV, which makes the least direct gap 2.83 eV, as in HSE06. The band gap in HSE06 is 2.77 eV, and without phonons nothing is absorbed between the two.", "The transition across r²SCAN's least direct gap, at Γ, is weak: its Kane energy 2|p|²/m is 0.04 eV, as a mean over polarisations. No transition at that point up to 3.0 eV higher has a mean Kane energy of 1 eV.", "Direct absorption that is under 1 per μm, but can still matter in a thick piece, begins at the least direct gap of 2.83 eV.", "Some polarisation reaches 1 per μm at 3.61 eV, and at 4.78 eV all of them do, a spread of 1.17 eV.", "Up to 10 eV, the mean ε₂, smoothed, has peaks of 3.6 at 6.0 eV, 3.3 at 6.7 eV and 3.1 at 8.1 eV.", "Sunlight (AM1.5G) offers 3.3 mA/cm² above the band gap of 2.77 eV, of which a film 500 nm thick on a mirror, with no reflection at its front, absorbs 0.8. With only the radiative loss of a perfect absorber with that gap, a film's efficiency would be 1.8%.", "The remaining notes are on the crystal's structure and ground state.", "Another structure of this formula, one from the Materials Project in space group Pbcn, lies 63 meV per atom below the crystal."]}, "run_times": {"this_property": ["HSE06 single point (8 atoms, 80 k-points): 32 s on 16 vCPUs (AMD EPYC).", "r²SCAN single point with independent-particle optics, 2 runs (8 atoms, 192 k-points): 10 s (1 k-point for the optics, 13 empty bands) and 3.1 min (25 empty bands) on 4 vCPUs (AMD EPYC).", "Together these used 22 vCPU-minutes."]}}